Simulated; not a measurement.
{"formula": "Ru2FeAl", "space_group": "P4/mmm", "property": "Bader charges", "method": {"name": "r²SCAN, with Bader's analysis of the density", "program": "our DFT code", "known_error": "In our tests on over 100 crystals, our DFT code's and VASP's mean charges of an element differed by 0.01 e in the median, and by about 0.3 e at most, in perchlorates, where our DFT code's match a calculation with all the electrons."}, "notes": ["A Bader charge is not an oxidation state: in a salt it's usually smaller, and in an alloy it also counts how the atoms share the space.", "Our own script averages the atoms' charges, and gives any maximum of the density on a bond between two like atoms of a non-metal or metalloid to those atoms.", "Electrons between the atoms, as in an electride, count as an atom's unless the density has a maximum there.", "The remaining notes are on the crystal's structure and ground state.", "r²SCAN puts the magnetic metals Cr, Fe and Co too low in energy beside many of their compounds, so one that has been made can seem unstable, most of all where that element is among its competing phases.", "r²SCAN can give a metal moments that are too large, or that the real one lacks, and can choose the wrong order."], "structure": {"cell": {"a": 4.194, "c": 2.961}, "sites": [["Ru", "2e", 0, 0.5, 0.5], ["Fe", "1a", 0, 0, 0], ["Al", "1c", 0.5, 0.5, 0]], "relaxed_in": "r²SCAN", "starting_structure": "a calculated one from the Alexandria database"}, "values": {"mean_charges_e": {"Ru": -1.29, "Fe": 0.51, "Al": 2.07}, "mean_basin_volumes_Å3": {"Ru": 18.6, "Fe": 10.1, "Al": 4.8}}, "ground_state": {"method": "r²SCAN", "program": "our DFT code", "energy_above_hull_meV_per_atom": 8, "magnetic_order": "antiferromagnetic"}, "notes_on_the_results": {"notes": ["The remaining notes are on the crystal's structure and ground state.", "The crystal lies 8 meV per atom above another structure of this formula, one built by analogy with a form of Ru₂FeGa, in space group Fm-3m."]}, "run_times": {"this_property": ["Our DFT code, r²SCAN single point with Bader charges (16 atoms, 1,024 k-points, spin-polarised): 27 s on 16 vCPUs (AMD EPYC)."]}}